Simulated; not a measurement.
{"formula": "Sr2SnO4", "space_group": "P4_2/ncm", "property": "vacancy", "of": {"defect": "Sn vacancy", "charge": 0}, "method": {"name": "r²SCAN supercell, relaxed in a fixed cell", "program": "dft", "known_error": "In 25 pure metals the vacancy's energy was 0.3 eV from the measured one on average and up to 1.1 eV off, and five vacancies other than O's in compounds with a gap were 0.2 to 1.1 eV too low; no alloy or metallic compound was checked, and of magnetic compounds only two oxides, whose O vacancies were 0.3 and 0.9 eV too high."}, "notes": ["Those differ slightly, which adds to the error of any difference between the runs, and can by itself fail a check.", "It is in a supercell of 112 atoms that repeats every 11.5 Å.", "In the compound the chemical potential of Sn is at most its element's, and wherever it is lower, the vacancy costs less by as much.", "Only the neutral defect was calculated, though in a crystal with a gap a charged one may cost less.", "The values leave out spin–orbit coupling.", "The remaining notes are on the crystal's structure and ground state.", "The gap in r²SCAN is typically 20 to 30% too narrow, by our tests."], "caution": "Some of these results are doubtful; see the notes after them.", "structure": {"origin_choice": 2, "cell": {"a": 5.772, "c": 12.503}, "sites": [["Sr", "8i", 0.0116, 0.0116, 0.1468], ["Sn", "4c", 0, 0, 0.5], ["O", "4a", 0.75, 0.25, 0], ["O", "4e", 0.25, 0.25, 0.4753], ["O", "8i", 0.0364, 0.0364, 0.6628]], "relaxed_in": "r²SCAN", "starting_structure": "a calculated one from the Materials Project"}, "values": {"formation_energy_with_its_atom_put_in_its_element_eV": 10.13, "the_same_with_no_atom_moved_eV": 12.2, "element_as": "grey Sn (space group Fd-3m)", "change_of_net_moment_muB": 2.0}, "ground_state": {"method": "r²SCAN", "program": "dft", "energy_above_hull_meV_per_atom": 0, "magnetic_order": "none"}, "notes_on_the_results": {"notes": ["Relaxing moves the nearest atoms: 6 O by 0.01 to 0.13 Å outwards. That counts only the distance from the site, and the whole move is up to 1.86 Å. The distances that shorten by 0.4 Å or more, to under 3.6 Å, are 1 O–O from 2.91 to 1.33 Å, 1 O–Sr from 4.54 to 2.83 Å, 2 O–Sr from 4.77 to 3.57 Å and 2 O–O from 4.28 to 3.12 Å.", "The crystal's gap in r²SCAN is 3.62 eV, and the vacancy leaves 2.0 empty states in it, about 1.1 eV above the valence band. Its filled levels lie up to about 0.2 eV above the valence band.", "Many real oxides, nitrides and halides trap a hole on one or two anions beside a cation's vacancy, and a functional without exact exchange tends to spread it. So such a vacancy's empty levels may lie much deeper in the gap, and nothing here shows that it is a shallow acceptor.", "A learned potential (PET-OMat) gave DFT its first guess. It also pushed the atoms around this vacancy to look for other minima, and the lowest that it reached in that way led DFT to the form that counts. Such a search can miss a still lower one. Six further starting structures for DFT had a new bond or two between the vacancy's anions. Those gave no clearly lower form. Also relaxed: the same site from a starting structure with bonded anions, 0.12 eV higher (its largest move is O's 2.31 Å and its shortest new contact is O–O at 1.34 Å); the same site from a starting structure with bonded anions, 0.35 eV higher (its largest move is O's 1.11 Å, its shortest new contact is O–O at 1.50 Å and its highest filled level lies about 0.7 eV above the valence band); the same site from a starting structure with bonded anions, 0.41 eV higher (its largest move is O's 1.72 Å, its shortest new contact is O–O at 1.43 Å and its highest filled level lies about 0.9 eV above the valence band); the same site from its first guess, 1.02 eV higher."]}, "run_times": {"this_property": ["The learned potential PET-OMat, relaxations of a supercell with a vacancy (111 atoms, 1 defect position): 3.0 min on 16 vCPUs (AMD EPYC).", "r²SCAN relaxation in a fixed cell, 16 runs (4 k-points): from 44 s (112 atoms, 6 steps) to 4.5 min (111 atoms, spin-polarised, 14 steps) on 16 vCPUs (AMD EPYC), summing to 33 min.", "r²SCAN single point, 22 runs (111 atoms, spin-polarised): from 46 s (4 k-points) to 6.2 min (3×3×3 k-mesh) on 16 vCPUs (AMD EPYC), summing to 33 min.", "r²SCAN single point (28 atoms, 108 k-points): 26 s on 4 vCPUs (AMD EPYC).", "r²SCAN single point, 2 runs (111 atoms, 4 k-points, spin-polarised): 3.2 to 4.2 min each on 16 vCPUs (AMD EPYC).", "Together these used 20 vCPU-hours.", "Its runs, timed or not, include those on the perfect crystal, but not any shared ones behind its element's energy."]}}